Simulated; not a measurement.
{"formula": "Sb2TeS2", "space_group": "R3m", "property": "point defect", "of": {"defect": "Te vacancy"}, "method": {"name": "HSE06 supercell at one k-point, with the atoms held where r²SCAN+rVV10 left them after a search in PBEsol, and corrected for its size", "program": "VASP 6.6.1, with our DFT code for the band gap and the permittivities, and pydefect 0.10.1 for the correction", "known_error": "Seven anion vacancies' levels were 0.5 eV from measured ones on average."}, "notes": ["Charges from +2 to 0 were calculated, in a supercell of 50 atoms whose images lie 10.7 Å apart. There, at one mean-value k-point, away from Γ, VASP relaxed seven defect structures with PBEsol, and then, with r²SCAN+rVV10, the best at each charge that the defect held. A relaxation stops, often at its first step in the second functional, once it is predicted to gain under 4 meV more in the first or 8 meV in the second, and that gain is counted. One that runs out of steps may have up to 50 meV left. The size correction (after Kumagai and Oba) uses a static permittivity of 17 to over 200 by axis.", "The remaining notes are on the crystal's structure and ground state.", "Without spin–orbit coupling, a narrow gap in r²SCAN+rVV10 of a compound of Sb, Te, Hg or Tl can be too wide as well as too narrow.", "With spin–orbit coupling a gap in r²SCAN+rVV10 is usually too narrow, so it needn't be nearer the real one than the gap without."], "caution": "Some of these results are doubtful; see the notes after them.", "values": {"host_band_gap_eV": 1.05, "stable_charges": null, "transition_levels": [{"charges": "+2/0", "above_valence_band_eV": null, "below_conduction_band_eV": null}]}, "structure": {"cell": {"a": 4.026, "c": 28.719}, "sites": [["Sb", "3a", 0, 0, 0], ["Sb", "3a", 0, 0, 0.2121], ["Te", "3a", 0, 0, 0.3958], ["S", "3a", 0, 0, 0.6048], ["S", "3a", 0, 0, 0.8312]], "relaxed_in": "r²SCAN+rVV10", "starting_structure": "a calculated one from the Alexandria database"}, "ground_state": {"method": "r²SCAN+rVV10", "program": "our DFT code", "energy_above_hull_meV_per_atom": 44, "magnetic_order": "none"}, "notes_on_the_results": {"notes": ["VASP then ran HSE06 on three of the defect's structures and on the perfect cell, with the atoms held. Those are the states that were stable in r²SCAN or might become so, and the hybrid hasn't tested any other charge. The valence-band top is the perfect cell's highest level, moved by r²SCAN's step from its k-point to the true top, and the gap of 1.1 eV is HSE06's by our DFT code. These values leave out spin–orbit coupling, which narrows the ground state's gap by 0.31 eV.", "As the Fermi level rises through the gap, the defect's charge seems to go from +2 to 0. (+2/0) isn't settled: at a charge of +1, no state was found that holds its electron, but with a calculated band mass of 20 free-electron masses that would be bound too tightly for a hydrogen-like model. Whatever that state's energy, the charges +2 and 0 cross 0.85 eV above the valence-band top and 0.20 eV below the conduction-band bottom. The charge of 0 may not be stable at all, since the state at a charge of +1 may lie lower. No negative state was found to be stable in the gap.", "Counting from the valence-band top, the study from r²SCAN+rVV10's energies, in the same gap, has (+2/0) at 0.70 eV.", "At a charge of +2, its 3 nearest Sb (at first 2.94 Å away) move about 0.05 Å inwards. At a charge of 0, its 3 nearest Sb (at first 2.94 Å away) move by up to 0.4 Å inwards.", "No run was made at a negative charge, since the search stops where PBEsol shows no level of the defect's own for more electrons, so such a state isn't ruled out.", "These further numbers aren't settled. By HSE06's own states, at +2, +1 and 0, (+2/+1) lies 0.00 eV inside the conduction band."]}, "run_times": {"this_property": ["Our DFT code, r²SCAN single point, 2 runs (5 atoms): 8 s (100 k-points) and 9 s (392 k-points) on 4 vCPUs (Intel Xeon).", "Our DFT code, r²SCAN single point with band energies, 7 runs (5 atoms): from 7 s (200 k-points, bands at 60 k-points) to 16 s (200 k-points, bands at 104 k-points) on 4 vCPUs, summing to 77 s.", "Our DFT code, HSE06 single point with band energies (5 atoms, 121 k-points, bands at 6 k-points): 75 s on 16 vCPUs (AMD EPYC).", "Our DFT code, r²SCAN DFPT Γ-point phonons, permittivity and Born charges with their ground state (5 atoms, 200 k-points, 1,350-point k-mesh for the density and further k-points of its own for the field's response): 3.3 min on 4 vCPUs (Intel Xeon 6975P-C).", "Our DFT code, r²SCAN DFPT Γ-point phonons with their ground state (5 atoms, 722 k-points): 4 s on one H100 GPU.", "pydefect, finite-size charge corrections, 8 runs: 3 to 4 s each on 4 vCPUs, summing to 25 s.", "Its runs, timed or not, include those on the perfect crystal, and the semilocal search for the defect's structures."]}}